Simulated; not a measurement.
{"formula": "Li2PbNpSe4", "space_group": "P2/m", "property": "magnetic ordering temperature, exchange couplings and magnons", "method": {"name": "r²SCAN fit to collinear orders' energies, with a classical Monte Carlo", "program": "The DFT code and UppASD 6.0.2", "known_error": "Our tests had too few crystals with such spins to give its error."}, "notes": ["The couplings are from the energies of collinear orders, with the relaxed crystal held. 18 runs were made, in cells of up to 32 atoms. The k-meshes have 36 to 60 points.", "The Curie–Weiss temperature is much rougher than an ordering temperature, and can have the wrong sign where couplings compete.", "With the same couplings, quantum spins S would have mean-field and Curie–Weiss temperatures (S + 1)/S times as large as these classical ones.", "The remaining notes are on the crystal's structure and ground state.", "A partly filled 5f shell has several states in r²SCAN, and a calculation can end in one that is up to 0.1 eV per atom above the lowest, with another gap and another ranking of the magnetic orders.", "The ground state's moments on neptunium are the spins alone, without the orbital moments that spin–orbit coupling brings. The real moments on neptunium, and their order, may be quite different, or they may vanish.", "r²SCAN puts the filled 5f levels of neptunium too high and the empty ones too low, so the real gap may be much wider than r²SCAN's.", "r²SCAN can choose the wrong magnetic order, or give one to a crystal that really has none."], "caution": "Some of these results are doubtful; see the notes after them.", "structure": {"cell": {"a": 6.91, "b": 4.151, "c": 7.377, "beta": 110.55}, "sites": [["Li", "1a", 0, 0, 0], ["Li", "1f", 0, 0.5, 0.5], ["Pb", "1e", 0.5, 0.5, 0], ["Np", "1g", 0.5, 0, 0.5], ["Se", "2m", 0.2443, 0, 0.7198], ["Se", "2n", 0.2452, 0.5, 0.2609]], "relaxed_in": "r²SCAN", "starting_structure": "a calculated one from the Alexandria database"}, "values": {"neel_temperature_K": null}, "ground_state": {"method": "r²SCAN", "program": "dft", "energy_above_hull_meV_per_atom": 26, "magnetic_order": "antiferromagnetic"}, "notes_on_the_results": {"notes": ["The fit is too poor for any of the figures below to be given as a value. Such a misfit comes from couplings of more than two spins, from orbitals that are filled differently in different orders, or from longer couplings than could be fitted.", "They are fitted to E = −Σ J e·e over pairs of unit vectors, so a positive J favours parallel spins. There are 6 couplings, out to 8.3 Å, which take in those of longer bonds. Of the couplings, 5 are too small to tell from none, and taken as none. The fit misses the energies by 45 meV per spin, where those energies span 200 meV per spin. The spins are Np 3.0 μB, by the orders' net moments. Spin–orbit coupling is left out, and the functional describes the f moments of Np badly, so what follows may be far from the truth.", "The chief couplings in meV, each with the first atom's number of such neighbours: Np–Np +66.3 (2 at 4.15 Å).", "All of one atom's couplings add up to: Np +133 meV.", "In the model this order is stable against every small turn, so no spiral, canting or other order lies lower.", "In a classical Monte Carlo (UppASD) it orders at 10 K, against 513 K in mean field. Its couplings of over a twentieth of the strongest join the spins only into chains. The Monte Carlo's figure then rests on what little holds the order together, and on the shape of the sample that was simulated, so it isn't given as a value. Whether and where the real crystal orders would also depend on quantum fluctuations and on the anisotropy, which is left out. The Curie–Weiss temperature is +513 K for these classical spins.", "Magnons, by UppASD's linear spin-wave theory without anisotropy: their band is 177 meV wide, and a softer mode lies below the long waves, so no speed is given for them."]}, "run_times": {"this_property": ["r²SCAN single point, 18 runs (spin-polarised): from 59 s (16 atoms, 48 k-points) to 20 min (32 atoms, 36 k-points) on 16 vCPUs, summing to 90 min.", "UppASD, classical Heisenberg Monte Carlo temperature scan with the model's ground state and spin waves (2 spins and 2 couplings per cell, supercells of some thousands of spins): 32 s on 16 vCPUs (AMD EPYC).", "Together these used 24 vCPU-hours."]}}